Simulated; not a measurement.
{"formula": "ZnGa2S4", "space_group": "P-42m", "property": "point defect", "of": {"defect": "F on S's site"}, "method": {"name": "r²SCAN supercell at one k-point, searched from several starting structures in PBEsol, corrected for its size, and set against HSE06's band edges", "program": "VASP 6.6.1, with our DFT code for the band edges and the permittivity, and pydefect 0.10.1 for the correction"}, "notes": ["Charges from +1 to −1 were calculated, in a supercell of 56 atoms whose images lie 10.8 Å apart. There, at one mean-value k-point, away from Γ, VASP relaxed eleven defect structures with PBEsol, and then, with r²SCAN, the best at each charge that the defect held. A relaxation stops, often at its first step in the second functional, once it is predicted to gain under 4 meV more in the first or 8 meV in the second, and that gain is counted. One that runs out of steps may have up to 50 meV left. The size correction (after Kumagai and Oba) uses a static permittivity of 8.5 to 9.1 by axis.", "The remaining notes are on the crystal's structure and ground state.", "A real form can lie above another if it is made at high pressure or temperature. DFT can also misrank two forms, as r²SCAN puts rutile above anatase, and hcp Co above bcc.", "The gap in r²SCAN is typically 20 to 30% too narrow, by our tests."], "caution": "Some of these results are doubtful; see the notes after them.", "structure": {"cell": {"a": 5.191, "c": 5.387}, "sites": [["Zn", "1a", 0, 0, 0], ["Ga", "2f", 0.5, 0, 0.5], ["S", "4n", 0.2621, 0.2621, 0.2453]], "relaxed_in": "r²SCAN", "starting_structure": "a calculated one from the Materials Project"}, "values": {"host_band_gap_eV": 3.17, "stable_charges": [1, -1], "further_charges_may_be_stable": true, "transition_levels": [{"charges": "+1/-1", "above_valence_band_eV": 2.26, "below_conduction_band_eV": 0.92}], "formation_energy_with_fermi_level_at_valence_band_top_eV": {"+1": -0.48, "0": 1.84, "-1": 4.03}, "formation_energy_with_fermi_level_in_mid_gap_eV": 1.1, "growth_for_these_energies": {"favours_the_defect": "most", "chemical_potentials_from_elements_at_0_K_eV": {"F": -3.72, "S": -1.1}, "in_equilibrium_with": ["solid ZnS from the Materials Project", "solid GaF₃ from the Materials Project", "solid GaS from the Materials Project"]}, "capture_of_a_carrier": {"charge_before": -1, "captures": "hole", "zero_phonon_line_eV": 2.2, "relaxation_energy_eV": 1.35, "mean_phonon_energy_meV": 19, "huang_rhys_factor": 70.3, "classical_barrier_to_nonradiative_capture_eV": 0.13, "emission_peak_if_radiative_eV": 0.85, "emission_width_at_300_K_eV": 0.64}}, "ground_state": {"method": "r²SCAN", "program": "our DFT code", "energy_above_hull_meV_per_atom": 9, "magnetic_order": "none"}, "notes_on_the_results": {"notes": ["Aligned by the mean electrostatic potential, HSE06's valence-band top lies 0.42 eV below r²SCAN's, and its conduction-band bottom 0.21 eV above r²SCAN's, whose gap is 2.55 eV with the supercell's settings. Unless it is said below, a deep level stays put while those edges move, so its depth changes by that edge's shift.", "The level (+1/−1) takes more than one electron at once, but there the charge 0 lies 0.06 eV higher, so near that a negative U isn't shown.", "At a charge of +1, it has 2 Ga at 2.00 Å, where S had 2 Ga at 2.29 Å and 1 Zn at 2.33 Å (of which 1 Zn is now 3.25 Å away), and lies 0.8 Å off the site. At a charge of −1, it has 1 Zn at 1.97 Å and 1 Ga at 1.99 Å, where S had 2 Ga at 2.29 Å and 1 Zn at 2.33 Å (of which 1 Ga is now 2.99 Å away), and lies 1.0 Å off the site.", "At a charge of −1 the defect can capture a hole from the valence-band top, which frees 2.20 eV. The atoms then move, by 9.1 amu^½ Å in mass-weighted distance, and give 1.35 eV to phonons, so the emission peaks at 0.85 eV. Of that relaxation, 0.11 eV is the correction for the cell's size, mostly for the ions' polarisation beyond it. The motion and its forces are only those within the cell. By the forces that set off that motion, the phonons' mean energy is 19 meV, and so the Huang–Rhys factor is 70. That makes the band 0.38 eV wide at half its height in the cold, and 0.64 eV at 300 K. The two states' parabolas cross 0.13 eV up, which is the classical barrier to capture without light. Any error in HSE06's gap passes into these energies. This capture is at the level (0/−1), 2.20 eV above the valence-band top and 0.98 eV below the conduction-band bottom. That isn't among the levels above, since the state at a charge of 0 misses being stable by 0.06 eV where it comes nearest. In that state, with one unpaired electron and 50% of the atoms' spin on one Ga, it has 1 Ga at 1.92 Å and 1 Zn at 2.10 Å, where S had 2 Ga at 2.29 Å and 1 Zn at 2.33 Å (of which 1 Ga is now 2.77 Å away), and lies 0.8 Å off the site. Stiff modes rule the phonons' mean energy, so the Huang–Rhys factor is a lower bound. In our tests in GaN, this method's emission peaks were 0.15 to 0.9 eV too low.", "F₂ is taken as no richer than at 1000 K and 1 bar, and all else is at 0 K. With the Fermi level less than 0.48 eV above the valence-band top its energy is below zero, so it would form until it had pushed the Fermi level back.", "Only the nearest neighbours are listed, so longer bonds may be left out. HSE06 often makes so wide a gap too narrow, by a few tenths of an eV or, in the widest, by over 2 eV, so levels may lie further from one edge or both than is given, and one just inside the true gap may be missed. The edges' error also passes into the formation energies of charged states, and of those with a shallow or localised carrier.", "The remaining notes are on the crystal's structure and ground state.", "The crystal lies 9 meV per atom above another structure of this formula, one from the Materials Project in space group I-4."], "on_the_method": {"known_error": "Twenty donors' levels were 0.15 eV from measured ones on average, but the seven deeper than 0.1 eV were 0.4 off and the worst 1.4; formation energies were 0.5 eV off for Schottky and Frenkel pairs, nearly all in halides, and a like calculation of neutral oxygen vacancies was 0.8 eV off."}}, "run_times": {"this_property": ["Our DFT code, r²SCAN single point (7 atoms, 54 k-points): 8 s on 4 vCPUs (Intel Xeon).", "Our DFT code, HSE06 single point with band energies, 2 runs (7 atoms, 54 k-points): 19 s (bands at 1 k-point) and 43 s (bands at 4 k-points) on 16 vCPUs (Intel Xeon).", "Our DFT code, r²SCAN single point with band energies (7 atoms, 128 k-points, bands at 4 k-points): 9 s on 4 vCPUs (Intel Xeon).", "Our DFT code, r²SCAN DFPT Γ-point phonons, permittivity and Born charges with their ground state (7 atoms, 96 k-points, further k-points of its own for the field's response): 44 s on 4 vCPUs (AMD EPYC 9R45).", "pydefect, finite-size charge corrections, 11 runs: 2 to 3 s each on 4 vCPUs, summing to 25 s.", "Its runs, timed or not, include those on the perfect crystal, and any on an element, but not those behind its hull of competing phases."]}}